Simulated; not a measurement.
{"formula": "Cs4Ca3InCl12", "space_group": "Im-3m", "property": "Bader charges", "method": {"name": "r²SCAN+rVV10, with Bader's analysis of the density", "program": "our DFT code", "known_error": "In our tests on over 100 crystals, our DFT code's and VASP's mean charges of an element differed by 0.01 e in the median, and by about 0.3 e at most, in perchlorates, where our DFT code's match a calculation with all the electrons."}, "notes": ["A Bader charge is not an oxidation state: in a salt it's usually smaller, and in an alloy it also counts how the atoms share the space.", "Our own script averages the atoms' charges, and gives any maximum of the density on a bond between two like atoms of a non-metal or metalloid to those atoms.", "The remaining notes are on the crystal's structure and ground state.", "r²SCAN+rVV10 can choose the wrong magnetic order, or give one to a crystal that really has none."], "caution": "The crystal's structure or ground state is in some doubt; see the notes after the results.", "values": {"mean_charges_e": {"Cs": 0.89, "Ca": 1.58, "In": 1.32, "Cl": -0.8}, "mean_basin_volumes_Å3": {"Cs": 39.5, "Ca": 12.6, "In": 18.1, "Cl": 34.1}}, "structure": {"cell": {"a": 10.762}, "sites": [["Cs", "8c", 0.25, 0.25, 0.25], ["Ca", "6b", 0, 0.5, 0.5], ["In", "2a", 0, 0, 0], ["Cl", "12d", 0.25, 0, 0.5], ["Cl", "12e", 0.2512, 0, 0]], "relaxed_in": "r²SCAN+rVV10", "starting_structure": "a calculated one from the Alexandria database"}, "ground_state": {"method": "r²SCAN+rVV10", "program": "our DFT code", "energy_above_hull_meV_per_atom": 47, "magnetic_order": "antiferromagnetic"}, "notes_on_the_results": {"notes": ["The remaining notes are on the crystal's structure and ground state.", "In r²SCAN+rVV10, a gap as narrow as this crystal's is often half the real one, or less."]}, "run_times": {"this_property": ["Our DFT code, r²SCAN+rVV10 single point with Bader charges (40 atoms, 32 k-points, spin-polarised): 2.8 min on 16 vCPUs (Intel Xeon)."]}}